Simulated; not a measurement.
{"material": "amorphous SiO₂/largely crystalline HfO₂ with an oxide layer of 50% Bi and 50% Zr", "family": "dipole layers between amorphous silica and largely crystalline hafnia", "design": {"dopant": "Bi", "codopant": "Zr", "share": 50}, "added_cations_1e14_per_cm2": {"Bi": 3.63, "Zr": 3.63}, "method": "Learned potentials made this structure. NEP89 quenched the two films, and PET-MAD relaxed them, and then, with every mass set to 25 u, melted the middle of the stack at 5000 K, held it at 3200 K for 4.5 ps, cooled it to 1400 K in 9 ps and then to 100 K, and relaxed it. r²SCAN at 500 eV (PAW, Γ point, dipole correction) then relaxed it for up to 12 steps, towards 0.12 eV/Å. Atoms tagged 0 stayed where the potentials put them, and those tagged 2 moved as one body. The undoped stacks' and crystalline oxides' values were calculated beforehand in the DFT code, with the same PAW files. A threshold shift is the vacuum step of a blank, which is the same stack with a layer of HfO₂, less this stack's.", "check_against_measurements": "This method missed its check: for six elements, differences between mean shifts were 0.32 V off, where 0.25 was allowed and predicting no change gives 0.44. That supports a large change's direction, and not its size. The other quantities are unchecked. No measured shift was compared for Bi. No measured shift was compared for Zr.", "limits": "There is no silicon channel, gate metal or fixed charge, and the layer was put at the interface by hand. The potentials have no explicit long-range electrostatics. PET-MAD's energies favour large dipoles more than r²SCAN's do, so it probably exaggerates differences between layers. The slab's free faces can set its gap. The melt's height is fixed by an assumed volume for each oxide, which the added thickness mostly repeats.", "note": "This is one small glass. Its step scatters from glass to glass by 0.6 to 1.2 V, depending on the layer, so only the mean of many is a prediction. A state's shares are as the DFT code divides it among the atoms, and another division would give other shares.", "zero_of_the_shifts": "The blank only adds HfO₂ to HfO₂, which should shift nothing, yet its vacuum step lies 0.26 ± 0.05 V from that of the stack with no layer, for an unknown cause. So the zero of these shifts is unsure by about that much, and those from the blank were mostly more negative than the measured ones.", "threshold_shift_of_all_cells_V": {"mean": -0.333, "standard_error": 0.068, "cells": 127, "mean_from_the_stack_with_no_layer": -0.069}, "r2SCAN": {"vacuum_step_hafnia_less_silica_eV": -0.451, "slab_gap_eV": 2.237, "highest_filled_state_shares": {"Si": 0.0, "O": 0.95, "Hf": 0.05, "Bi": 0.0, "Zr": 0.0}, "lowest_empty_state_shares": {"Si": 0.02, "O": 0.38, "Hf": 0.0, "Bi": 0.57, "Zr": 0.02}, "threshold_shift_V": -0.401, "largest_force_left_eV_per_angstrom": 0.645, "dopants": {"Bi": {"effective_coordination_number": 2.88, "oxygen_bond_angstrom": 2.105, "share_of_its_oxygens_on_Si": 0.23, "share_of_its_oxygens_on_Hf": 0.46}, "Zr": {"effective_coordination_number": 5.49, "oxygen_bond_angstrom": 2.085, "share_of_its_oxygens_on_Si": 0.11, "share_of_its_oxygens_on_Hf": 0.68}}, "Si_O_Si_bridges": 45, "oxygens_on_one_Si": 6, "O_O_bonds": 0}, "structure_from_the_learned_potentials": {"cell_angstrom": [10.5, 10.5, 30.0], "elements": "Si O Si O O O O O O Si O O O O Si Si O Si O Si O O O O Si O Si Si O O Si O O Si Si Si O O O Si O Si O O O Si Si Si Si O O O O O O O O O O O Si Si O O Si O O Si O O O O O O O Hf Hf O O Hf O O O Hf O O Hf O Hf O O Hf O Hf O O Hf Hf O O Hf O O Hf O O O O Hf Hf Hf O O O O O Hf O Hf O O O O O O O O Hf Hf O O O Hf Hf Hf O O O O O O Hf Hf O O O O O O O O O Bi Zr O Zr Zr Bi O Bi Bi O Zr O O O", "tags": "0001010000110101000111100111100111110110010100100001100100011101111000111121211111212121212121111122121121212222111221222221121112212212122212221111111111111111111111", "positions_angstrom": [[9.522, 5.212, 6.717], [1.116, 10.161, 7.927], [8.882, 2.516, 6.71], [2.166, 9.5, 12.072], [2.77, 6.05, 5.884], [8.332, 3.22, 12.773], [8.828, 3.955, 5.933], [6.67, 3.954, 9.283], [2.35, 8.626, 6.002], [1.227, 9.735, 6.338], [0.221, 7.824, 12.683], [8.346, 5.676, 16.722], [7.623, 1.512, 6.443], [4.628, 8.269, 10.389], [9.323, 7.994, 6.656], [3.264, 4.443, 9.469], [2.025, 3.406, 5.622], [4.542, 7.228, 9.167], [2.175, 1.933, 7.672], [2.992, 0.262, 11.469], [8.441, 1.231, 10.947], [0.679, 1.923, 9.775], [2.486, 1.564, 12.237], [5.944, 7.46, 8.349], [6.15, 8.318, 6.969], [4.596, 0.012, 11.65], [9.253, 7.213, 12.317], [10.089, 8.092, 9.735], [2.756, 0.342, 9.858], [8.635, 5.38, 8.084], [1.447, 2.0, 6.215], [6.953, 9.584, 10.705], [6.209, 2.381, 11.268], [6.804, 8.322, 13.994], [9.617, 4.162, 13.075], [0.436, 3.39, 10.513], [1.71, 0.561, 5.494], [4.208, 3.159, 9.82], [5.651, 8.369, 12.757], [3.375, 7.465, 6.452], [9.518, 6.581, 5.874], [7.542, 1.946, 12.136], [7.717, 8.217, 6.549], [4.168, 5.773, 9.837], [3.365, 7.484, 8.078], [2.111, 4.739, 6.598], [1.583, 8.02, 11.801], [8.258, 4.146, 9.059], [6.875, 0.624, 7.609], [3.033, 4.495, 7.893], [9.944, 7.774, 8.162], [3.305, 0.415, 18.912], [0.352, 3.52, 12.171], [5.924, 9.937, 7.061], [8.842, 2.826, 8.308], [9.678, 9.601, 10.182], [4.935, 7.755, 5.997], [0.576, 4.932, 7.096], [10.242, 9.147, 5.968], [1.118, 7.848, 10.238], [8.266, 10.374, 10.088], [5.754, 2.685, 9.748], [5.98, 1.523, 8.601], [9.081, 7.219, 10.691], [5.512, 9.229, 11.34], [9.466, 4.126, 10.209], [9.125, 5.679, 12.734], [1.67, 0.915, 8.825], [10.326, 1.927, 6.338], [8.086, 10.448, 8.454], [1.806, 4.276, 10.186], [2.69, 6.933, 12.211], [8.344, 8.918, 20.515], [7.039, 2.525, 15.991], [1.459, 4.603, 24.501], [1.374, 9.99, 19.087], [8.464, 6.048, 22.971], [4.87, 8.633, 19.993], [1.168, 5.652, 17.261], [8.511, 10.05, 18.772], [1.184, 6.214, 20.575], [1.493, 0.001, 17.012], [6.707, 2.212, 22.495], [10.43, 2.24, 20.352], [1.452, 2.159, 24.438], [6.996, 8.56, 18.283], [3.208, 3.455, 24.077], [4.791, 8.227, 17.044], [6.709, 3.462, 24.082], [1.751, 3.534, 20.777], [4.962, 9.854, 24.498], [3.269, 2.188, 20.274], [10.206, 7.455, 22.48], [3.153, 7.483, 20.324], [2.589, 8.258, 18.457], [1.542, 0.939, 20.795], [6.134, 1.059, 15.09], [5.075, 9.864, 18.312], [6.712, 10.182, 22.684], [8.465, 9.86, 24.495], [6.533, 2.067, 20.363], [3.212, 4.926, 22.686], [8.455, 1.468, 20.783], [6.749, 7.536, 20.321], [10.208, 10.181, 22.674], [4.965, 3.478, 20.689], [3.207, 2.205, 22.49], [10.208, 8.666, 18.715], [4.962, 0.796, 22.975], [10.212, 8.709, 24.064], [1.46, 0.793, 22.963], [10.201, 2.209, 22.484], [4.738, 2.002, 14.144], [3.225, 5.779, 19.012], [8.494, 6.393, 20.831], [8.46, 2.167, 24.447], [4.962, 6.044, 22.974], [10.293, 7.858, 15.678], [3.213, 8.707, 24.068], [6.722, 7.46, 22.489], [3.216, 7.453, 22.485], [3.214, 10.178, 22.677], [4.956, 4.606, 24.506], [4.922, 0.965, 20.876], [6.67, 0.572, 18.873], [1.461, 7.412, 24.433], [7.192, 0.967, 13.327], [1.317, 4.625, 19.163], [10.088, 7.65, 20.452], [8.472, 7.416, 24.446], [6.711, 4.933, 22.692], [4.712, 0.629, 16.68], [8.46, 0.8, 22.969], [1.461, 6.04, 22.967], [5.09, 4.748, 19.151], [4.955, 2.162, 24.451], [6.837, 3.476, 18.876], [4.967, 7.413, 24.444], [8.461, 4.61, 24.502], [10.211, 4.927, 22.681], [4.976, 6.235, 20.841], [6.717, 8.71, 24.074], [10.207, 3.456, 24.073], [1.463, 9.854, 24.488], [8.854, 10.355, 16.814], [4.911, 5.638, 17.039], [6.369, 6.987, 14.82], [10.133, 4.387, 14.608], [10.171, 0.708, 19.066], [8.199, 8.114, 13.167], [6.67, 9.538, 15.004], [2.224, 2.364, 15.401], [8.291, 3.42, 17.348], [2.886, 1.703, 17.135], [2.957, 6.846, 15.106], [10.187, 5.966, 15.941], [6.473, 6.972, 16.978], [3.049, 2.982, 13.625], [1.56, 2.563, 18.51], [10.446, 9.993, 15.596], [4.181, 6.431, 13.545], [3.985, 3.072, 18.41], [3.219, 6.846, 17.11], [1.482, 8.734, 20.698], [6.592, 6.139, 18.862], [9.953, 3.955, 19.39]]}, "structure_after_r2SCAN": {"cell_angstrom": [10.5, 10.5, 30.0], "elements": "Si O Si O O O O O O Si O O O O Si Si O Si O Si O O O O Si O Si Si O O Si O O Si Si Si O O O Si O Si O O O Si Si Si Si O O O O O O O O O O O Si Si O O Si O O Si O O O O O O O Hf Hf O O Hf O O O Hf O O Hf O Hf O O Hf O Hf O O Hf Hf O O Hf O O Hf O O O O Hf Hf Hf O O O O O Hf O Hf O O O O O O O O Hf Hf O O O Hf Hf Hf O O O O O O Hf Hf O O O O O O O O O Bi Zr O Zr Zr Bi O Bi Bi O Zr O O O", "tags": "0001010000110101000111100111100111110110010100100001100100011101111000111121211111212121212121111122121121212222111221222221121112212212122212221111111111111111111111", "positions_angstrom": [[9.522, 5.212, 6.717], [1.116, 10.161, 7.927], [8.882, 2.516, 6.71], [2.178, 9.356, 12.017], [2.77, 6.05, 5.884], [8.306, 2.93, 12.841], [8.828, 3.955, 5.933], [6.67, 3.954, 9.283], [2.35, 8.626, 6.002], [1.227, 9.735, 6.338], [0.331, 7.589, 12.591], [8.528, 4.841, 16.49], [7.623, 1.512, 6.443], [4.536, 8.29, 10.341], [9.323, 7.994, 6.656], [3.254, 4.435, 9.465], [2.025, 3.406, 5.622], [4.542, 7.228, 9.167], [2.175, 1.933, 7.672], [3.008, 0.143, 11.479], [8.367, 1.065, 10.979], [0.63, 1.87, 9.703], [2.569, 1.43, 12.286], [5.944, 7.46, 8.349], [6.15, 8.318, 6.969], [4.605, -0.128, 11.73], [9.402, 6.877, 12.28], [10.116, 7.949, 9.748], [2.757, 0.345, 9.871], [8.635, 5.38, 8.084], [1.447, 2.0, 6.215], [6.917, 9.434, 10.626], [6.183, 2.38, 11.236], [6.863, 7.852, 13.827], [9.667, 3.786, 13.036], [0.428, 3.32, 10.442], [1.71, 0.561, 5.494], [4.197, 3.155, 9.796], [5.731, 8.047, 12.594], [3.375, 7.465, 6.452], [9.518, 6.581, 5.874], [7.417, 1.765, 12.124], [7.717, 8.217, 6.549], [4.18, 5.758, 9.827], [3.365, 7.484, 8.078], [2.111, 4.739, 6.598], [1.684, 7.849, 11.721], [8.258, 4.146, 9.059], [6.875, 0.624, 7.609], [3.033, 4.495, 7.893], [9.944, 7.774, 8.162], [3.517, -0.804, 18.614], [0.347, 3.202, 12.068], [5.924, 9.937, 7.061], [8.842, 2.826, 8.308], [9.615, 9.42, 10.226], [4.935, 7.755, 5.997], [0.576, 4.932, 7.096], [10.242, 9.147, 5.968], [1.174, 7.739, 10.164], [8.237, 10.236, 10.079], [5.739, 2.69, 9.725], [5.98, 1.523, 8.601], [9.202, 6.932, 10.655], [5.512, 9.101, 11.34], [9.468, 4.094, 10.202], [9.315, 5.355, 12.771], [1.67, 0.915, 8.825], [10.326, 1.927, 6.338], [8.086, 10.448, 8.454], [1.785, 4.24, 10.158], [2.806, 6.789, 12.116], [8.644, 7.593, 20.183], [7.207, 1.657, 15.961], [1.727, 3.231, 24.154], [1.628, 8.696, 18.754], [8.732, 4.676, 22.624], [5.127, 7.332, 19.723], [1.514, 4.538, 16.989], [8.77, 8.759, 18.43], [1.489, 4.879, 20.226], [1.806, -1.244, 16.677], [6.975, 0.84, 22.148], [10.713, 0.948, 19.99], [1.72, 0.787, 24.091], [7.22, 7.34, 18.0], [3.476, 2.083, 23.73], [4.993, 7.128, 16.78], [6.977, 2.09, 23.734], [2.015, 2.246, 20.483], [5.23, 8.481, 24.15], [3.498, 0.868, 19.98], [10.474, 6.083, 22.133], [3.389, 6.217, 20.02], [2.84, 7.045, 18.18], [1.787, -0.379, 20.486], [6.012, 0.465, 15.058], [5.315, 8.681, 18.128], [6.98, 8.81, 22.337], [8.733, 8.488, 24.148], [6.822, 0.782, 20.04], [3.48, 3.554, 22.338], [8.738, 0.183, 20.414], [7.032, 6.238, 20.0], [10.476, 8.809, 22.327], [5.2, 2.132, 20.317], [3.475, 0.833, 22.143], [10.462, 7.276, 18.321], [5.23, -0.576, 22.628], [10.48, 7.337, 23.716], [1.728, -0.579, 22.616], [10.469, 0.837, 22.137], [4.198, 1.456, 14.974], [3.527, 4.609, 18.683], [8.748, 5.046, 20.456], [8.728, 0.795, 24.1], [5.23, 4.672, 22.627], [10.738, 6.958, 15.274], [3.481, 7.335, 23.721], [6.99, 6.088, 22.142], [3.483, 6.081, 22.138], [3.482, 8.806, 22.33], [5.224, 3.233, 24.158], [5.212, -0.385, 20.493], [6.967, -0.652, 18.536], [1.729, 6.04, 24.086], [6.765, 0.777, 13.186], [1.759, 3.283, 18.806], [10.355, 6.302, 20.098], [8.74, 6.044, 24.099], [6.979, 3.561, 22.345], [4.917, -0.484, 16.566], [8.728, -0.572, 22.622], [1.729, 4.667, 22.62], [5.326, 3.512, 18.873], [5.223, 0.79, 24.104], [7.138, 2.31, 18.674], [5.235, 6.041, 24.097], [8.729, 3.238, 24.155], [10.479, 3.554, 22.334], [5.258, 4.889, 20.514], [6.985, 7.338, 23.726], [10.475, 2.084, 23.726], [1.731, 8.481, 24.141], [9.14, 9.121, 16.515], [5.141, 4.505, 16.623], [6.415, 6.423, 14.472], [10.326, 3.769, 14.512], [10.435, -0.647, 18.768], [8.304, 7.744, 13.08], [6.765, 9.074, 14.805], [1.619, 1.215, 15.419], [8.596, 2.573, 17.202], [3.052, 0.507, 16.789], [3.205, 5.758, 14.776], [10.437, 5.215, 15.934], [6.648, 5.862, 16.648], [2.543, 2.459, 14.114], [1.738, 1.161, 18.3], [10.731, 9.094, 15.254], [4.377, 5.868, 13.135], [3.942, 2.062, 18.111], [3.468, 5.691, 16.79], [1.697, 7.436, 20.382], [6.789, 4.919, 18.493], [10.299, 2.697, 18.98]]}, "run_times": ["melt and quench of 2 cells with the learned potential PET-MAD, 64 runs (166 atoms): 2,964 to 5,564 s each on 4 vCPUs (AMD EPYC).", "r²SCAN relaxation, 128 runs (166 atoms): 110 to 725 s each on 16 vCPUs (AMD EPYC, Intel Xeon).", "HSE06 single point, 4 runs (166 atoms): 494 to 808 s each on 16 vCPUs (AMD EPYC, Intel Xeon)."]}